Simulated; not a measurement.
{"step": "RhCl(CO)2* → Rh(CO)2* + Cl*", "covered_by": "Cl*, 12 in the cell, or 7.6 a nm²", "face": "MnP-type RhSi(011)", "about": "Part of a network of reactions for the thermal atomic layer deposition of RhSi on itself. The slab was cut from the crystal at rev-vdW-DF2's lattice (a = 5.570, b = 3.107, c = 6.393 Å), and is 7.0 Å thick, with its lowest 50% of atoms held and Si outermost. In rev-vdW-DF2 it had the lowest surface energy of 38 endings of 9 low-index faces that aren't polar, each in its smallest cell, at chemical potentials midway between those of the film's equilibria with its two neighbouring solids. In rev-vdW-DF2's tests of this slab with Cl, CO and an adatom, a finer k-mesh than the energies' moved an energy of adsorption by up to 0.02 eV (1.2%), and more held layers by 0.05 eV (3.8%), where the percentages are of those energies' mean size. The film is taken to be this form of the crystal, though it may grow in another, or be amorphous.", "method": "Plane-wave PAW DFT in our DFT code. rev-vdW-DF2 made the structures and vibrations, from starts that learned potentials proposed, and r²SCAN+rVV10, optB88-vdW and RPBE are single points on those structures. optB88-vdW is close kin to rev-vdW-DF2, so their agreement shows little. RPBE has no dispersion, so it binds large fragments too weakly, to the slab and to each other. A star marks what is adsorbed. Energies are electronic, with no zero-point energy unless they say so. PET-MAD ran with D3 dispersion. The slab is Rh48Si48, with its lowest 48 atoms held, in a cell of 1.58 nm² by 22.5 Å, with a dipole correction. Its k-mesh is 2×2 shifted for structures and 2×2 shifted for energies, which are extrapolated from a Gaussian smearing of 0.2 eV. Each energy had a search for lower electronic states. rev-vdW-DF2's also tested for a magnet, and the other methods have spin only where it found one. In a bond or a structure the slab's atoms are marked (s) and the layer's (l), and z is from the slab's highest atom under the layer alone. Atoms count as bonded within 1.22 times the sum of their covalent radii plus 0.1 Å, and hollows of different stacking aren't told apart. Wavenumbers are with the slab held still, so by the reduced mass the stretch of a bond to one of its atoms is too low, by up to about half where that atom is much the lighter. The layer is held still too, so the stretch of a heavy atom's bond to one of its light atoms can be several times too low. The layer's copies are spectators, and whatever the equation names is added to them. Every structure has that same count, which stay whole on the slab but are arranged anew, and its energy is taken against the layer alone, as its own search arranged it, which needn't be the lowest way. What is added can squeeze the spectators into the rest of a small cell, which can cost more than on a wide face at this coverage. Only a metal atom that is added, bare or in a complex, may bond to spectators, and not if one of its ligands is their like. Any other bond to one counts as another species, and so as another step. Whether such a layer would form, or last at a process's temperature, isn't tested here. Each reactant and product is at its lowest found, in a cell of its own with the whole layer. But RhCl(CO)2* was sought by landing the free molecule, so a lower form may lie behind a barrier. A path may pass through such a form, and the values still count from the given one.", "the_layer_alone_in_rev-vdW-DF2": {"copies_by_their_bonds": {"Cl to 1 Si": 8, "Cl to 2 Rh": 4}}, "search": "The learned potential PET-MAD began 18 scans and 40 guesses with the bonds half made, tried tops in 64 further arrangements of the spectators, and refined the lowest. DFT tried 3 of its lowest paths, and a lower one may exist. Moves between sites, of the spectators too, are taken to be faster than the step.", "known_errors": ["Against 15 barriers of small molecules on Ru, Rh, Ir and NiAl, derived from measurements (three are those of functionals that match molecular beams, one of them RPBE), the mean absolute error was 0.41 eV (46% of the mean size) in rev-vdW-DF2, 0.50 (55%) in r²SCAN+rVV10, 0.35 (39%) in optB88-vdW and 0.16 (18%) in RPBE. On average rev-vdW-DF2 put the 7 from the gas 0.56 eV (77%) too low, the 5 splittings on the surface 0.29 eV (31%) too low and the 3 recombinations 0.28 eV (22%) too high. In rev-vdW-DF2, 29 differences between them of over 0.2 eV (0.87 on average) were 58% off, and 86% had the right sign. So rev-vdW-DF2 missed our pass mark (0.2 eV and 25%, with differences under 50% off and 85% right in sign). RPBE met it. Trends between faces are barely tested. No measured case had a halogen, a precursor or a large ligand, or was on Mo or a silicide.", "In all 26 whole reactions that were checked against tabulated enthalpies (of metal halides, carbonyls and RuO₄), all four methods put the way from the gaseous precursor to the film too far uphill, by a mean 1.6 to 1.9 eV a molecule (47% to 57% of the mean size). Their spread doesn't show this error, and how it's shared among the steps is unknown.", "That check is of clean faces. Among spectators only two values were checked, water's binding among O on Ru and CO's barrier to burning among O on Rh (with 0.44 of a layer, against the measured 0.5), and the mean absolute error was 0.18 eV (20% of the mean size) in rev-vdW-DF2, 0.33 (37%) in r²SCAN+rVV10, 0.18 (21%) in optB88-vdW and 0.27 (30%) in RPBE. These are too few for a pass.", "A lower arrangement may exist. A fragment that is no step's reactant has seldom had such a start.", "Of 161 random states and tops on covered faces, a search twice as long from another seed found one lower by over 0.1 eV for 29 (18%), by 1.12 eV at most, and only a higher one for 25. It found one for 1 of the 2 that had none.", "In 14 random cases with no spin in the narrower cells, VASP's r²SCAN+rVV10 gave the saddles' heights over their two ends within 0.008 eV of this program's on average (1.0% of their mean size), and 0.04 eV at worst."], "outcome": "The top is a saddle that was converged on DFT's forces, with a negative curvature along its mode. DFT relaxations from its two sides gave the structures before and after it. Those could stop at 0.05 eV/Å, so either may be a shelf and no true minimum.", "top_above_the_reactants_eV": {"covered": {"rev-vdW-DF2": 0.12, "r²SCAN+rVV10": 0.16, "optB88-vdW": 0.07, "RPBE": -0.02, "range": "0.18 eV, of values near zero (0.09 eV without RPBE)"}, "clean": {"rev-vdW-DF2": 0.17, "r²SCAN+rVV10": 0.21, "optB88-vdW": 0.09, "RPBE": 0.06}}, "top_above_the_free_molecule_eV": {"covered": {"rev-vdW-DF2": -1.97, "r²SCAN+rVV10": -2.19, "optB88-vdW": -1.87, "RPBE": 0.64, "range": "2.83 eV, 170% of their mean size (0.32 eV without RPBE)", "signs": "differ, but only by RPBE's"}, "clean": {"rev-vdW-DF2": -3.36, "r²SCAN+rVV10": -3.62, "optB88-vdW": -3.36, "RPBE": -1.94}}, "rise_of_the_top_from_the_clean_face_eV": {"rev-vdW-DF2": 1.39, "r²SCAN+rVV10": 1.43, "optB88-vdW": 1.49, "RPBE": 2.58, "range": "1.19 eV, 69% of their mean size (0.10 eV without RPBE)", "signs": "agree"}, "rates": {"about": "By transition-state theory, at kT/h over the highest in free energy of the top and the two sides, with no tunnelling, diffusion or count of equivalent paths. Where two fragments meet, a constant is per site, and is to be multiplied by both coverages. The adsorbate's atoms vibrate harmonically on a rigid slab, with imaginary modes and those under 50 cm⁻¹ raised to that, which understates the entropy of what is loosely bound. They leave out the layer's own vibrations and the entropy of its arrangements. The products apart have no energy here, so no rise to them is counted.", "°C": [200, 300, 400], "forward": {"rev-vdW-DF2_zero_point_change_to_the_top_eV": -0.02, "rev-vdW-DF2_prefactor_over_the_top_at_300_°C_per_s": "1.1e+13", "log10_rate_constant_per_s": {"rev-vdW-DF2": [11.9, 12.2, 12.3], "r²SCAN+rVV10": [11.6, 11.9, 12.1], "optB88-vdW": [12.5, 12.6, 12.7], "RPBE": [13.0, 13.1, 13.1], "range": [1.4, 1.2, 1.0], "range_without_RPBE": [0.9, 0.7, 0.6]}}, "from_the_gas": {"about": "Of an ideal gas that is trapped at every collision, and then either leaves or takes this step, on 15 sites a nm². It assumes a free way to where the path begins, which may be a ready hole in the layer, so the real chance may be orders of magnitude lower.", "collisions_per_site_and_s_at_10_Pa": [5800.0, 5300.0, 4900.0], "log10_chance_per_collision_if_the_way_in_is_free": {"rev-vdW-DF2": [0.0, 0.0, 0.0], "r²SCAN+rVV10": [0.0, 0.0, 0.0], "optB88-vdW": [0.0, 0.0, 0.0], "RPBE": [-13.9, -12.4, -11.3], "range": [13.9, 12.4, 11.3], "range_without_RPBE": [0.0, 0.0, 0.0]}}}, "in_rev-vdW-DF2": {"apart": {"RhCl(CO)2*": "Rh to 4 Rh and 2 Si; C to 1 Rh (×2); Cl to 1 Si", "Cl*": "Cl to 1 Si"}, "along_the_path": {"before": {"eV_against_the_top_on_the_structures_mesh": -0.06, "parting_Rh1–Cl6_Å": 2.61, "bonded": "Rh to 4 Rh and 2 Si; C to 1 Rh; Cl to 1 Si"}, "top": {"eV_against_the_top_on_the_structures_mesh": 0.0, "parting_Rh1–Cl6_Å": 3.03, "bonded": "Rh to 4 Rh and 2 Si; C to 1 Rh; Cl to 1 Si"}, "after": {"eV_against_the_top_on_the_structures_mesh": -0.39, "parting_Rh1–Cl6_Å": 3.47, "bonded": "Rh to 4 Rh and 2 Si; Cl to 1 Si"}}, "at_the_top": {"bonds_to_the_slab_Å": {"Rh1–Si(s)": [2.35, 2.41], "Rh1–Rh(s)": [2.73, 2.75, 2.83, 2.96], "C2–Rh(s)": [2.21], "Cl6–Si(s)": [2.11]}, "own_bonds_Å": {"Rh1–C2": 2.0, "C2–O3": 1.16, "Rh1–C4": 1.92, "C4–O5": 1.15}, "bader_charge_e": -0.98, "bader_charges_e": {"Rh1": -0.09, "C2": 0.87, "O3": -1.06, "C4": 1.01, "O5": -1.07, "Cl6": -0.64}, "work_function_eV": {"the_layer_alone": 6.03, "with_it": 6.0}, "wavenumbers_cm-1": "42i 64 99 105 118 132 145 150 172 249 303 326 350 415 431 451 1905 2036", "to_the_nearest_spectators_Å": ["O3–Cl(l) 3.00", "O5–Cl(l) 3.10", "O3–Cl(l) 3.15"], "structure_Å": "Rh1 0.00 0.00 0.64; C2 0.19 1.87 1.31; O3 0.56 2.42 2.26; C4 -1.03 -0.89 1.99; O5 -1.48 -1.44 2.88; Cl6 2.16 -1.34 2.30; Si(s) -0.15 0.08 -1.77; Rh(s) -2.43 -0.20 -1.03; Rh(s) 1.89 1.22 -1.08; Rh(s) -0.71 2.32 -0.66; Rh(s) -0.38 -2.22 -0.90; Si(s) 1.91 -1.28 0.20; Cl(l) -0.92 5.02 2.03; Cl(l) -4.47 -1.38 2.06; Cl(l) 2.27 4.78 1.07"}}, "notes": ["In RPBE the reactant lies above the free molecule at this structure, so barriers and rates from that state mean little there."], "doubts": ["The barrier to getting through the layer from the gas has no estimate here, and may be what limits this step.", "Some of these results are doubtful; see the notes after them."], "notes_on_the_results": {"doubts": ["In rev-vdW-DF2 1 of 6 starts of RhCl(CO)2* didn't stay as they were. The lowest of those bonded to a spectator, or changed or pushed off one, 1.44 eV above the given state.", "On PET-MAD 30 of 112 starts of RhCl(CO)2* on the clean face broke up, so it may split as it lands. Its state is only the lowest that stayed whole."]}, "run_times": ["a search for a fragment's layers with the learned potential PET-MAD (116 atoms): 2,883 s on 16 vCPUs (AMD EPYC).", "anneals by molecular dynamics, and relaxations with a learned potential, and not DFT (108 atoms): 26 s on one shared H100.", "relaxations with a learned potential, and not DFT (108 atoms): 1 s on one shared H100.", "rev-vdW-DF2 relaxation of a slab in our DFT code, 5 runs (108 atoms): 81 to 136 s each on 16 vCPUs (AMD EPYC, Intel Xeon).", "rev-vdW-DF2 single point on a slab in our DFT code, with a search for lower electronic states, 3 runs (108 to 114 atoms): 33 to 296 s each on 16 vCPUs (AMD EPYC).", "a search for a fragment's poses with the learned potential PET-MAD (102 atoms): 1,365 s on 16 vCPUs (AMD EPYC).", "a search for a step's saddles with the learned potential PET-MAD, 2 runs (102 to 114 atoms): 859 to 1,270 s each on 16 vCPUs (AMD EPYC, Intel Xeon).", "a search for a fragment's poses among spectators with the learned potential PET-MAD (114 atoms): 1,030 s on 16 vCPUs (Intel Xeon).", "rev-vdW-DF2 search for a saddle and its ends in our DFT code, with the learned potential PET-MAD choosing the steps (114 atoms): 1,772 s on 16 vCPUs (Intel Xeon).", "r²SCAN+rVV10 single point on a slab in our DFT code, with a search for lower electronic states, 2 runs (108 to 114 atoms): 141 to 248 s each on 16 vCPUs (AMD EPYC, Intel Xeon).", "optB88-vdW single point on a slab in our DFT code, with a search for lower electronic states, 2 runs (108 to 114 atoms): 39 to 43 s each on 16 vCPUs (AMD EPYC).", "RPBE single point on a slab in our DFT code, with a search for lower electronic states, 2 runs (108 to 114 atoms): 23 to 87 s each on 16 vCPUs (AMD EPYC, Intel Xeon).", "rev-vdW-DF2 force constants of an adsorbate by finite differences in our DFT code (114 atoms): 1,061 s on 16 vCPUs (Intel Xeon)."]}